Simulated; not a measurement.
{"formula": "LaCuF6", "space_group": "R-3", "property": "relaxed structure and formation energy", "method": {"name": "r²SCAN", "program": "dft", "known_error": "On oxides and halides in our tests, it missed measured formation enthalpies by 0.07 eV per atom and volumes by 1% on average. Its competing phases and elements may have used any of our builds. Put on one zero, their energies agreed within 0.13 meV per atom in nine of ten, but about one magnetic run in fifty ended in another state."}, "notes": ["A learned potential took the relaxation's first steps, and DFT finished it. No distortion of lower symmetry was looked for, except any that an order of spins or orbitals brings, so the crystal may be unstable against one.", "The hull is built from a list of measured and predicted phases of these elements, in the same method. Most of those were relaxed by a learned potential and then loosely by DFT, which in a few left the potential's cell as it was.", "In our tests the cohesive energies of 22 transition metals missed by 0.4 eV per atom on average, and a compound carries its elements' errors in proportion.", "The formation energy is relative to double hcp La, fcc Cu and F₂ molecules.", "Our list of phases has no other structure of this formula, so none was compared.", "Its gap is called direct or indirect in the zone of the magnetic cell, which is twice as large as the crystal's primitive cell and folds its bands.", "r²SCAN can choose the wrong magnetic order, or give one to a crystal that really has none."], "caution": "Some of these results are doubtful; see the notes after them.", "values": {"formation_energy_eV_per_atom": -3.006, "energy_above_hull_meV_per_atom": 79, "cohesive_energy_eV_per_atom": 4.64, "band_gap_eV": 2.25, "gap_is_direct": true, "least_direct_gap_eV": 2.25, "density_g_per_cm3": 4.55, "volume_Å3_per_atom": 14.42, "magnetic_order": "antiferromagnetic", "kind_of_order_is_decided_in_this_method": true, "net_moment_μB_per_formula_unit": 0.0, "dimensions_of_bonding": 3, "is_polar": false, "nearest_neighbours_Å": {"Cu–F": 1.88, "La–F": 2.36}, "neighbours": {"La": "6 F at 2.36 Å [LaF₆ octahedron]", "Cu": "6 F at 1.88 Å [CuF₆ octahedron]", "F": "1 Cu at 1.88 Å and 1 La at 2.36 Å"}, "shortest_distances_of_other_pairs_Å": {"La–Cu": 3.88}, "lowest_mixture_of_other_formulas": [{"formula": "CuF3", "space_group": "R-3c", "share_of_atoms": 0.5, "formation_energy_eV_per_atom": -1.662, "structure_is_from": "our own calculations"}, {"formula": "LaF3", "space_group": "P-3c1", "share_of_atoms": 0.5, "formation_energy_eV_per_atom": -4.508, "structure_is_from": "the Materials Project"}], "energy_above_that_mixture_meV_per_atom": 79}, "structure": {"cell": {"a": 5.213, "c": 14.712}, "sites": [["La", "3a", 0, 0, 0], ["Cu", "3b", 0, 0, 0.5], ["F", "18f", -0.021, 0.2811, 0.5752]], "relaxed_in": "r²SCAN", "before_relaxation": {"source": "a calculated one from the Alexandria database", "space_group": "R-3", "cell": {"a": 5.386, "c": 14.847}, "sites": [["La", "3a", 0, 0, 0], ["Cu", "3b", 0, 0, 0.5], ["F", "18f", 0.0013, 0.2895, 0.5759]]}}, "notes_on_the_results": {"notes": ["Through its 6 F, La shares corners with 6 Cu. Through its 6 F, Cu shares corners with 6 La.", "Without a U, the gap in r²SCAN of a compound with moments on an open d shell can be several times too narrow."]}, "run_times": {"relaxation_and_ground_state": ["The learned potential PET-MAD, first guess at the structure, which DFT may not use (8 atoms): 17 s on 4 vCPUs (AMD EPYC).", "r²SCAN single point, 8 runs: from 5 s (8 atoms, 98 k-points, light settings) to 16 s (8 atoms, 7×7×7 k-mesh, spin-polarised) on 4 vCPUs (AMD EPYC), summing to 75 s.", "r²SCAN single point, 3 runs (16 atoms, spin-polarised): from 7 s (54 k-points, light settings) to 14 s (196 k-points) on 16 vCPUs (AMD EPYC), summing to 30 s.", "r²SCAN relaxation (8 atoms, 98 k-points, spin-polarised, 5 steps): 14 s on 4 vCPUs (AMD EPYC).", "r²SCAN single point with band energies, 2 runs (16 atoms, 196 k-points, spin-polarised): 8 s (bands at 14 k-points) and 14 s (bands at 48 k-points) on 16 vCPUs (AMD EPYC).", "Together these used 21 vCPU-minutes."]}}